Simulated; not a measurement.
{"what": "Modifying a surface, as before an etch: Se replaced by S, on a monolayer of MoSe₂", "coverage": "8 exchanges in the cell, which is 5.3 per nm², or 1/2 for each (1×1) cell of the unreconstructed face", "series": "The coverage changes, through 1, 4, 8, 12 and 16 in the cell.", "method": "Plane-wave PAW DFT in our DFT code, with a smooth cutoff centred on 570 eV, a Γ-centred 3×3 mesh, a dipole correction, and Gaussian smearing of 0.02 eV, extrapolated to zero. Slabs and gases were relaxed in r²SCAN+rVV10. RPBE, rev-vdW-DF2 and HSE06 are single points on the r²SCAN+rVV10 structures and lattice, and of those only rev-vdW-DF2 has dispersion. The cell keeps the untreated lattice, so a modified layer can be strained. Energies have no zero-point, thermal or spin–orbit terms, and none is a barrier. Each slab's energy had a search for lower electronic states, spin-polarised ones included (a lighter one in HSE06). Each gas is the lowest of a few shapes, in each functional's own lowest spin, which needn't be the measured ground state.", "starting_surface": "Mo₁₆Se₃₂, over 151.4 Å². The sheet has the bulk crystal's lattice, and its lowest plane of atoms is held.", "search": "Basin hopping with short anneals, on the learned potential PET-MAD-S (1.6), which has no spin, tried 12,777 structures, with the added atoms on the surface, in its bonds and beneath it. The lowest structures on like materials were also tried here, first on a learned potential. The surface's own atoms could move, but none was added or lost beyond the exchange, which fixes only the net composition. A structure didn't count if a molecule had come off, if two like added atoms had bonded, if one lay among the held atoms, or if it stood over 6 Å above the starting top. DFT calculated 6 of them and relaxed 5, with PET-MAD-S choosing the optimiser's steps. The lowest in this cell needn't be the real surface's form, nor one that it can reach.", "known_errors": "This surface's values haven't been checked against measurements. On elemental metals, r²SCAN+rVV10 overbound 14 measured adatoms by a mean 12% of their bonds (0.41 eV), and RPBE erred by 5%. Against nine measured enthalpies of reactions among main-group gases, the bare electronic energies were off by a mean 2% (0.16 eV) in r²SCAN+rVV10, 8% in RPBE, 5% in rev-vdW-DF2 and 2% in HSE06. Against four of tungsten's fluorides, which also lack spin–orbit coupling, r²SCAN+rVV10 overbound by a mean 7% (0.9 eV). Removal energies haven't been checked against measurements, and aren't etch rates. They can jump by several eV between coverages, with how well the hole heals. Of about 1,600 whose remaining atoms another calculation also reached, a fifth were over 10% lower with the rest in its lowest known form. RPBE's removal energies can be far below the others'. In one test each on Si, TiN and HfO₂, relaxing the slabs in RPBE at its own volume raised them by 1, 5 and 19% (up to 0.65 eV), which closed under a fifth of that difference. A second search, twice as hard and from another seed, ended over 0.05 eV a cell above or below the first in 3 of 78 plain overlayers, and in 33 of 76 rebuilt layers. Those 33 differed by a median 3% of the mean reaction energy (0.04 eV), and four by over 10%. On the same structures and one k-point, VASP differed from our DFT code by a mean 0.7% in both 173 reaction energies (0.01 eV) and 100 removal energies (0.03 eV).", "lowest_structure_in_r²SCAN+rVV10": "The added atoms lie on the surface, and break none of its back bonds.", "reaction_energies_eV (negative is downhill)": [{"reaction": "Se(surface) + H₂S(g) → S(surface) + H₂Se(g)", "mean_from_the_starting_surface": {"r²SCAN+rVV10": 0.17, "RPBE": 0.11, "rev-vdW-DF2": 0.13, "HSE06": 0.2}, "methods_on_its_sign": "they agree", "mean_from_4_to_8_in_the_cell": {"r²SCAN+rVV10": 0.18, "RPBE": 0.13, "rev-vdW-DF2": 0.15, "HSE06": 0.21}}, {"reaction": "Se(surface) + 1/2 S₂(g) → S(surface) + 1/2 Se₂(g)", "mean_from_the_starting_surface": {"r²SCAN+rVV10": -0.22, "RPBE": -0.32, "rev-vdW-DF2": -0.28, "HSE06": -0.22}, "methods_on_its_sign": "they agree"}], "taking_off_an_atom": {"about": "The energy to take one atom of the surface into the gas, alone or with ligands from within 5 Å. PET-MAD-S ranked up to 12 unlike atoms that have enough within that reach, mostly with only their own and the nearest others, and DFT relaxed what the easiest of those left behind. That had no further search, so each value is an upper bound on its reaction's energy in this cell. A lone atom was taken from a modified site. Bonds and moves are net changes, since a like atom can drop into the hole. Only these products were tried.", "from_the_starting_surface": [{"leaves_as": "Se(g)", "its_unpaired_electrons_in_r²SCAN+rVV10": 2, "energy_eV": {"r²SCAN+rVV10": 5.69, "RPBE": 4.64, "rev-vdW-DF2": 5.6, "HSE06": 5.48}, "methods_on_the_sign": "they agree", "bonds_cut": {"Mo–Se": 3}, "atoms_tried": 1, "largest_move_of_the_rest_Å": 0.07}]}, "the_modified_layer": {"about": "All in r²SCAN+rVV10, as means over each group. For the surface's own atoms, two numbers are the values before and after the modification. Bonds are judged by distance. A back bond joins two of the starting surface's atoms, other than H and terminal groups, and counts as broken once it's 25% longer or another atom has gone into it. ICOHP (more negative for a stronger covalent bond, and not a bond energy) and the bond order ICOBI come from our DFT code's own, still provisional projection, and compare only between bonds of the same elements. Bader's charges are left out where their basins are in doubt. Löwdin's depend on the projection, and show only trends.", "added_atoms": [{"atoms": "8 S, bonded to 3 Mo", "height_over_those_Å": 1.5, "Bader_charge_e": -0.72, "Löwdin_charge_e": -0.18, "S–Mo": {"length_Å": 2.416, "ICOHP_eV": -3.43, "ICOBI": 0.65}}], "lowest_and_highest_added_atom_over_the_starting_top_Å": [-0.16, -0.15], "mean_distance_to_the_nearest_like_added_atom_Å": {"S": 3.3}, "the_surface's_atoms": [{"atoms": "8 Mo, bonded to 1 S of the added atoms", "rise_Å": 0.01, "Bader_charge_e": [1.08, 1.13], "change_of_Löwdin_charge_e": 0.03, "back_bonds_an_atom": {"before": 6.0, "kept": 5.0, "lost_in_the_exchange": 1.0}, "kept_back_bonds": {"to": "Se", "length_Å": [2.527, 2.535], "ICOHP_eV": [-3.12, -3.1], "ICOBI": [0.65, 0.653]}}, {"atoms": "8 Mo, bonded to 2 S of the added atoms", "rise_Å": 0.01, "Bader_charge_e": [1.08, 1.18], "change_of_Löwdin_charge_e": 0.05, "back_bonds_an_atom": {"before": 6.0, "kept": 4.0, "lost_in_the_exchange": 2.0}, "kept_back_bonds": {"to": "Se", "length_Å": [2.527, 2.532], "ICOHP_eV": [-3.12, -3.1], "ICOBI": [0.65, 0.652]}}], "broken_back_bonds_in_the_cell": 0}, "levels_eV": {"about": "The edges are the highest filled and lowest empty levels on the mesh, from the vacuum over the top face.", "edges": {"r²SCAN+rVV10": {"before": {"whole_slab": [-5.58, -4.02]}, "after": {"whole_slab": [-5.93, -4.42]}}, "HSE06": {"before": {"whole_slab": [-5.73, -3.82]}, "after": {"whole_slab": [-6.09, -4.25]}}}, "rise_of_the_vacuum_level_over_the_held_atoms'_potential": {"r²SCAN+rVV10": 0.33, "RPBE": 0.34, "rev-vdW-DF2": 0.33, "HSE06": 0.35}}, "other_structures": {"others_that_r²SCAN+rVV10_relaxed_to_within_0.01_to_0.2_eV_a_cell": 4}, "structure": {"about": "Relaxed in r²SCAN+rVV10, in Cartesian Å, and without its 0 deepest atoms.", "cell": [[13.222, 0.0, 0.0], [-6.611, 11.45, 0.0], [0.0, 0.0, 23.0]], "added": ["S 6.62 3.82 5.16", "S 8.26 6.68 5.16", "S 8.26 0.96 5.16", "S 0.01 9.54 5.16", "S 6.62 9.54 5.16", "S 1.64 6.68 5.16", "S 0.01 3.82 5.16", "S 1.64 0.96 5.16"], "others": ["Se 4.97 6.68 5.33", "Se 9.91 3.82 5.33", "Se 3.30 9.54 5.33", "Se -1.64 6.68 5.33", "Se -3.32 9.54 5.33", "Se 4.97 0.96 5.33", "Se 11.58 0.95 5.33", "Se 3.29 3.82 5.33", "Mo -3.32 7.63 3.67", "Mo 3.29 7.63 3.67", "Mo 9.90 1.90 3.67", "Mo 4.97 4.76 3.67", "Mo -1.64 10.49 3.67", "Mo -1.64 4.76 3.67", "Mo 4.97 10.49 3.67", "Mo 3.29 1.90 3.67", "Mo 8.25 4.78 3.66", "Mo 6.63 7.64 3.66", "Mo 6.63 1.92 3.66", "Mo 1.64 10.51 3.66", "Mo 0.01 7.64 3.66", "Mo 1.64 4.78 3.66", "Mo -4.97 10.51 3.66", "Mo 0.01 1.92 3.66", "Se 8.26 0.96 2.00", "Se 8.26 6.68 2.00", "Se 6.61 3.82 2.00", "Se 4.96 6.68 2.00", "Se -3.30 9.54 2.00", "Se 9.92 3.82 2.00", "Se -1.65 6.68 2.00", "Se 3.31 3.82 2.00", "Se 6.61 9.54 2.00", "Se 4.96 0.96 2.00", "Se 3.30 9.54 2.00", "Se 0.00 9.54 2.00", "Se 11.57 0.95 2.00", "Se 1.65 6.68 2.00", "Se 0.00 3.82 2.00", "Se 1.65 0.95 2.00"]}, "run_times": ["r²SCAN+rVV10 relaxation of the starting surface in our DFT code, with other functionals' single points (48 atoms): 2,055 s on 16 vCPUs (AMD EPYC 9755).", "r²SCAN+rVV10 relaxations of a gas in our DFT code, with other functionals' single points, 5 runs (1 to 3 atoms): 191 to 1,272 s each on 8 vCPUs (AMD EPYC, AMD EPYC 9755).", "relaxations with the treatment undone, on the learned potential PET-MAD-S (1.6): 24 s on 16 vCPUs (AMD EPYC 9755).", "r²SCAN+rVV10 relaxations of the surfaces that products leave behind, in our DFT code, with other functionals' single points (47 atoms): 3,136 s on 16 vCPUs (Intel Xeon Platinum 8488C).", "HSE06 single points in our DFT code, from r²SCAN+rVV10's states, 2 runs (47 to 48 atoms): 48 to 86 s each on one H100.", "basin hopping on the learned potential PET-MAD-S (1.6), 2 runs (48 atoms): 2,854 to 2,926 s each on 16 vCPUs (AMD EPYC 9755).", "r²SCAN+rVV10 relaxations of a coverage's candidates in our DFT code, with other functionals' single points (48 atoms): 2,941 s on 16 vCPUs (AMD EPYC 9755).", "relaxations with a learned potential, and not DFT (48 atoms): 1 s on one shared H100.", "a look for atoms to remove, on the learned potential PET-MAD-S (1.6): 1 s on 16 vCPUs (AMD EPYC 9755)."]}